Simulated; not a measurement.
{"material": "Al0.67Sc0.33N with Zn on 4.17% of the cation sites and O on 4.17% of the anion sites, stress-free", "series": ["Wurtzites with 2 Zn on cation sites and 2 O on anion sites, in a cell of 48 formula units, stress-free: the host changes", "Al0.67Sc0.33N with 2 X on cation sites and 2 O on anion sites, in a cell of 48 formula units, stress-free: the element X changes", "Al0.67Sc0.33N with n Zn on cation sites and n O on anion sites, in a cell of 48 formula units, stress-free: the number n changes"], "method": "Plane-wave PAW DFT in our DFT code, with static nuclei, in a neutral periodic cell of 48 formula units, Al30Sc16Zn2N46O2. Structures were searched with the learned potential PET-MAD, which also proposed the steps, and relaxed on r²SCAN+rVV10's forces at the k-point (¼, ¼, ¼). Values in r²SCAN, PBEsol and LDA are each relaxed again in that functional, on its own lattice, and HSE06's are single points on the r²SCAN+rVV10 structures. Energies, gaps and charges are taken on four k-points that include Γ, after a search for lower electronic states, which also tries spin in the main method, and in the others if the gap is narrow. A gap is between the last filled and the first empty level there, a defect's included. The smooth cutoff is centred at 570 eV, or 510 eV in HSE06. The cell's size and c/a are free, and it keeps its hexagonal shape. The cations are in one fixed quasi-random arrangement. Coordinations are Hoppe's effective ones, with their weighted bond lengths. The dopants' and vacancies' sites aren't searched again in the reversed state, so it can differ in energy. Uniform reversal is a climbing elastic band on which the columns of atoms along c are held in step. The atoms are otherwise free. A barrier is its top over the starting state. That top wasn't tested for a second unstable direction, so a lower way may lie beside it. The polarisation is half the charge that a reversal moves along c, by Berry phases. Those phases, and the images' and the reversed state's energies, are at (¼, ¼, ¼). The steepest slope is the field along c at which the band's own path would run downhill throughout. Nothing is relaxed in a field, so it only estimates the intrinsic coercive field. Real films switch by nuclei and moving walls, at lower fields. The free path holds no atoms, and its barrier depends on the cell's size. It was searched with PET-MAD, on which its way between the saddles rests. The other methods have only the saddle that is highest in the main one.", "known_errors": ["The checks against measurements give mean differences, for r²SCAN+rVV10 unless another method is named. Our marks were set beforehand. A value's is in brackets, and changes between compositions or stresses have to be within 50% of their size, with 80% going the right way.", "The polarisation, against the remanent one of AlScN, AlBN, AlYN, AlGdN, GaScN and ZnMgO films: 7% off on 15 values (mark 10%); the changes are 37% off; 6 of 6 go the right way. This met our marks.", "The steepest slope of a uniform reversal's energy against its polarisation, in stress-free cells, against alloy films' coercive fields: 4.0 times as large on 9 values (mark 50%). This missed our marks. In clamped AlScN it's 6 times. Films switch by nuclei and moving walls.", "That slope's relative changes, against those of coercive fields: the changes are 39% off; 12 of 14 go the right way. This met our marks.", "Barriers have no measured values. Other dopants weren't checked, nor the effects of vacancies.", "VASP's r²SCAN+rVV10 differs by 1% on 6 barriers (of 228 meV per formula unit on average).", "In undoped crystals, on 24 barriers (of 409 meV per formula unit on average), the differences from the RPA are 3% for r²SCAN+rVV10, 4% for r²SCAN, 8% for PBEsol, 4% for LDA and 2% for HSE06.", "The free path is searched twice, the second time harder, and the lower sound one is kept. ", "Our DFT code warns that the Berry phases' mesh is coarse, but 2×2×4 k-points changed 7 polarisations by 0.2% at most.", "Another quasi-random arrangement of the dopants changed 12 uniform barriers by 4% on average, and 19 meV per formula unit at most."], "starting_state": {"r²SCAN+rVV10": {"a_A": 3.275, "c_A": 4.96, "c_over_a": 1.514, "mean_u": 0.3993, "least_and_most_buckling_of_a_column_A": [0.32, 0.61], "volume_per_cation_site_A3": 23.04, "by_element": {"Al": {"coordination": 4.0, "bond_A": 1.904, "bader_charge_e": 2.5}, "Sc": {"coordination": 4.0, "bond_A": 2.073, "bader_charge_e": 1.89}, "Zn": {"coordination": 3.9, "bond_A": 2.043, "bader_charge_e": 1.08}, "N": {"coordination": 3.8, "bond_A": 1.946, "bader_charge_e": -2.27}, "O": {"coordination": 3.9, "bond_A": 2.033, "bader_charge_e": -1.45}}}, "gap_eV": {"r²SCAN+rVV10": 3.38, "HSE06": 4.27}}, "uniform_reversal": {"by the layered hexagonal structure": {"motion": "Each buckled layer flattens, and buckles the other way.", "barrier_meV_per_formula_unit": {"r²SCAN+rVV10": 87.6, "r²SCAN": 96.6, "PBEsol": 59.9, "LDA": 54.2, "HSE06": 86.5}, "polarisation_uC_per_cm2": {"r²SCAN+rVV10": 105.2, "r²SCAN": 106.3, "PBEsol": 102.8, "LDA": 102.5}, "steepest_slope_as_a_field_there_and_back_MV_per_cm": {"r²SCAN+rVV10": [12.1, 12.2], "r²SCAN": [13.0, 13.3], "PBEsol": [8.7, 8.8], "LDA": [8.1, 8.2]}, "reversed_state's_energy_meV_per_formula_unit": {"r²SCAN+rVV10": 7.2, "r²SCAN": 6.7, "PBEsol": 7.8, "LDA": 8.8}, "r²SCAN+rVV10": {"anions'_mean_travel_against_the_cations_A": 1.015, "effective_charge_of_an_anion_over_that_travel_e": -2.98, "images": {"charge_switched_uC_per_cm2": [0.0, 7.9, 17.9, 31.3, 50.0, 75.4, 109.6, 133.6, 160.0, 179.6, 193.5, 203.1, 210.3], "energy_meV_per_formula_unit": [0.0, 5.5, 20.8, 44.0, 68.4, 81.5, 83.9, 87.2, 76.2, 51.8, 28.0, 12.6, 7.2], "largest_force_left_eV_per_A": 0.03}}, "top": {"r²SCAN+rVV10": {"a_A": 3.408, "c_A": 4.39, "c_over_a": 1.288, "mean_u": 0.5267, "least_and_most_buckling_of_a_column_A": [-0.14, -0.08], "volume_per_cation_site_A3": 22.07, "by_element": {"Al": {"coordination": 4.2, "bond_A": 1.951, "bader_charge_e": 2.51}, "Sc": {"coordination": 4.7, "bond_A": 2.101, "bader_charge_e": 1.89}, "Zn": {"coordination": 4.5, "bond_A": 2.077, "bader_charge_e": 1.14}, "N": {"coordination": 4.3, "bond_A": 1.995, "bader_charge_e": -2.28}, "O": {"coordination": 4.1, "bond_A": 2.065, "bader_charge_e": -1.46}}}, "gap_eV": {"r²SCAN+rVV10": 2.01, "HSE06": 2.84}}}}, "lowest_free_path_found": {"search": "PET-MAD relaxed 10 paths, towards 1 reversed state. The one that was kept, by its r²SCAN+rVV10 top, began as the route by the layered hexagonal structure, taken by single columns. It has 18 high summits in PET-MAD, of which r²SCAN+rVV10 refined 1.", "barrier_meV_per_formula_unit": {"r²SCAN+rVV10": 65.7, "r²SCAN": 62.9, "PBEsol": 62.9, "HSE06": 62.1}, "r²SCAN+rVV10": {"barrier_eV_per_cell": 3.15, "barrier_over_the_lowest_uniform_one": 0.75, "columns_at_the_top": {"under a fifth of the way": 7, "on their way": 1, "over four fifths of the way": 16}}, "top": {"r²SCAN+rVV10": {"a_A": 3.287, "c_A": 4.982, "c_over_a": 1.516, "mean_u": 0.5331, "least_and_most_buckling_of_a_column_A": [-0.62, 0.61], "volume_per_cation_site_A3": 23.32, "by_element": {"Al": {"coordination": 3.9, "bond_A": 1.901, "bader_charge_e": 2.5}, "Sc": {"coordination": 4.0, "bond_A": 2.076, "bader_charge_e": 1.9}, "Zn": {"coordination": 3.7, "bond_A": 2.023, "bader_charge_e": 1.11}, "N": {"coordination": 3.7, "bond_A": 1.943, "bader_charge_e": -2.27}, "O": {"coordination": 3.9, "bond_A": 2.022, "bader_charge_e": -1.45}}}, "gap_eV": {"r²SCAN+rVV10": 3.21, "HSE06": 4.08}}}, "changes": {"from": "AlN with Sc on 33.3% of the cation sites, stress-free", "the barrier to uniform reversal by the layered hexagonal structure, in meV per formula unit": {"r²SCAN+rVV10": 5.8, "r²SCAN": 5.4, "PBEsol": 7.2, "LDA": 8.2, "HSE06": 6.2, "methods_agree_on_the_sign": "yes"}, "the barrier on the lowest free path found, in meV per formula unit": {"r²SCAN+rVV10": 5.7, "r²SCAN": 4.8, "PBEsol": 6.0, "LDA": 6.6, "HSE06": 5.2, "methods_agree_on_the_sign": "yes"}, "the polarisation that reverses by the layered hexagonal structure, in μC/cm²": {"r²SCAN+rVV10": -5.3, "r²SCAN": -5.0, "PBEsol": -5.6, "LDA": -6.1, "methods_agree_on_the_sign": "yes"}}, "r²SCAN+rVV10_structure_at_the_top_by_the_layered_hexagonal_structure": {"cell_A": [[10.223, 0.0, 0.0], [0.0, 11.804, 0.0], [0.0, 0.0, 8.78]], "fractional_positions": {"Al": "0.9986 0.0110 0.9644; 0.1591 0.2496 0.9644; 0.9964 0.1631 0.2207; 0.9951 0.0063 0.4697; 0.1583 0.2470 0.4694; 0.9951 0.1668 0.7139; 0.1592 0.4147 0.7091; 0.1605 0.9263 0.2195; 0.9909 0.4984 0.4777; 0.9939 0.6704 0.6989; 0.1589 0.9213 0.7140; 0.3288 0.1673 0.2163; 0.5027 0.4124 0.2178; 0.5043 0.2471 0.4622; 0.3347 0.4946 0.9631; 0.5066 0.7452 0.9605; 0.5047 0.9174 0.2205; 0.5088 0.7529 0.4748; 0.5079 0.9153 0.7149; 0.8332 0.2482 0.9568; 0.6723 0.1623 0.2301; 0.6712 0.9975 0.4652; 0.8336 0.2467 0.4783; 0.6708 0.1594 0.7075; 0.6664 0.5015 0.9588; 0.8386 0.9241 0.2228; 0.6710 0.4983 0.4780; 0.8310 0.7558 0.4619; 0.6753 0.6715 0.7110; 0.8375 0.9197 0.7119", "Sc": "0.1647 0.4100 0.2233; 0.9948 0.4947 0.9525; 0.1624 0.7558 0.9720; 0.1609 0.7551 0.4650; 0.3329 0.9964 0.9707; 0.5067 0.2487 0.9802; 0.3368 0.0011 0.4682; 0.3299 0.1703 0.7208; 0.5094 0.4123 0.7219; 0.3409 0.6672 0.2185; 0.3368 0.4921 0.4735; 0.3360 0.6684 0.7203; 0.6719 0.0000 0.9721; 0.8257 0.4076 0.2261; 0.8328 0.7555 0.9746; 0.6661 0.6654 0.2279", "Zn": "0.9986 0.6784 0.2368; 0.8320 0.4128 0.7124", "N": "0.9988 0.0044 0.2351; 0.1613 0.2361 0.2350; 0.9976 0.1664 0.4841; 0.1497 0.4107 0.4803; 0.9986 0.0045 0.7288; 0.1493 0.2553 0.7295; 0.9969 0.1719 0.9801; 0.1712 0.4115 0.9786; 0.1686 0.7641 0.2269; 0.9842 0.6613 0.4822; 0.1535 0.9280 0.4812; 0.0074 0.5092 0.7213; 0.1514 0.7577 0.7291; 0.1518 0.9277 0.9831; 0.3357 0.0014 0.2291; 0.5006 0.2456 0.2345; 0.3317 0.1800 0.4774; 0.5147 0.4070 0.4810; 0.3342 0.9882 0.7281; 0.5144 0.2375 0.7319; 0.3205 0.1728 0.9850; 0.5029 0.4252 0.9836; 0.3420 0.4891 0.2305; 0.5032 0.7619 0.2396; 0.3444 0.6711 0.4819; 0.5146 0.9133 0.4830; 0.3231 0.4896 0.7309; 0.5163 0.7551 0.7275; 0.3428 0.6608 0.9754; 0.5034 0.9022 0.9836; 0.6687 0.9987 0.2376; 0.8350 0.2352 0.2429; 0.6662 0.1620 0.4749; 0.8334 0.4134 0.4766; 0.6714 0.9981 0.7246; 0.8303 0.2375 0.7228; 0.6813 0.1694 0.9926; 0.8210 0.4090 0.9836; 0.6554 0.4929 0.2411; 0.8337 0.7652 0.2355; 0.6716 0.6677 0.4842; 0.8361 0.9198 0.4815; 0.6716 0.5136 0.7270; 0.8368 0.7557 0.7269; 0.6623 0.6611 0.9791; 0.8486 0.9260 0.9839", "O": "0.9960 0.5039 0.2416; 0.9976 0.6627 0.9778"}}, "run_times": ["one route's r²SCAN+rVV10 relaxations and elastic bands in our DFT code, with starts and steps from PET-MAD (96 atoms): 587 s on 8 vCPUs (AMD EPYC 9755).", "a search for paths with PET-MAD, and its r²SCAN+rVV10 saddles in our DFT code, 2 runs (96 atoms): 2,378 to 5,065 s each on 16 vCPUs (AMD EPYC 9755, Intel Xeon 6975P-C).", "r²SCAN+rVV10 single points in our DFT code, with a search for lower electronic states and Bader charges (96 atoms): 751 s on 8 vCPUs (AMD EPYC 9755).", "the phases, bands and saddle relaxed again in r²SCAN, in our DFT code, with steps from PET-MAD (96 atoms): 457 s on 8 vCPUs (AMD EPYC 9755).", "r²SCAN single points in our DFT code, with a search for lower electronic states (96 atoms): 288 s on 8 vCPUs (AMD EPYC 9755).", "the phases, bands and saddle relaxed again in PBEsol, in our DFT code, with steps from PET-MAD (96 atoms): 420 s on 8 vCPUs (AMD EPYC 9755).", "PBEsol single points in our DFT code, with a search for lower electronic states (96 atoms): 279 s on 8 vCPUs (AMD EPYC 9755).", "the phases, bands and saddle relaxed again in LDA, in our DFT code, with steps from PET-MAD (96 atoms): 421 s on 8 vCPUs (AMD EPYC 9755).", "LDA single points in our DFT code, with a search for lower electronic states (96 atoms): 68 s on 8 vCPUs (AMD EPYC 9755).", "HSE06 single points in our DFT code, with a search for lower electronic states (96 atoms): 39 s on one H100.", "r²SCAN+rVV10 single points in our DFT code, with a search for lower electronic states and Berry phases (96 atoms): 556 s on 8 vCPUs (AMD EPYC 9755).", "r²SCAN single points in our DFT code, with a search for lower electronic states and Berry phases (96 atoms): 521 s on 8 vCPUs (AMD EPYC 9755).", "PBEsol single points in our DFT code, with a search for lower electronic states and Berry phases (96 atoms): 125 s on 8 vCPUs (AMD EPYC 9755).", "LDA single points in our DFT code, with a search for lower electronic states and Berry phases (96 atoms): 123 s on 8 vCPUs (AMD EPYC 9755)."]}